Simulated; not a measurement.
{"formula": "K4Ge(P2S6)2", "space_group": "C2/c", "property": "relaxed structure and ground state", "method": {"name": "revPBE", "program": "dft", "in_general": "The crystal is relaxed with density functional theory in a plane-wave PAW code, using revPBE, a GGA functional, with spin. DFT starts from a learned potential's guess (PET-MAD or PET-OMat) where that lies near the starting structure, and from the starting structure too where the guess goes far. A few collinear magnetic orders are tried wherever a moment survives, and the relaxation keeps the starting symmetry unless such an order lowers it. All this is at 0 K, for perfectly ordered crystals, without zero-point energy, spin–orbit coupling, a Hubbard U or long-range dispersion forces."}, "structure": {"cell": {"a": 14.119, "b": 8.484, "c": 25.197, "beta": 106.47}, "sites": [["K", "8f", 0.1197, 0.062, 0.1741], ["K", "8f", 0.2371, 0.483, 0.54], ["Ge", "4e", 0, 0.5197, 0.25], ["P", "8f", 0.11, 0.3294, 0.8747], ["P", "8f", 0.1512, 0.406, 0.3777], ["S", "8f", 0.0596, 0.2771, 0.4071], ["S", "8f", 0.0383, 0.3472, 0.6816], ["S", "8f", 0.0908, 0.2639, 0.9467], ["S", "8f", 0.1351, 0.3695, 0.2893], ["S", "8f", 0.199, 0.2031, 0.8418], ["S", "8f", 0.2043, 0.1169, 0.5837]], "relaxed_in": "revPBE", "starting_structure": "a measured one from the Crystallography Open Database", "before_relaxation": {"space_group": "C2/c", "cell": {"a": 12.169, "b": 7.838, "c": 23.185, "beta": 100.19}, "sites": [["K", "8f", 0.0974, 0.0821, 0.1841], ["K", "8f", 0.1862, 0.4786, 0.5458], ["Ge", "4e", 0, 0.5367, 0.25], ["P", "8f", 0.0955, 0.2906, 0.874], ["P", "8f", 0.1473, 0.4357, 0.3834], ["S", "8f", 0.0406, 0.3019, 0.4192], ["S", "8f", 0.0655, 0.3275, 0.6797], ["S", "8f", 0.0764, 0.2097, 0.9511], ["S", "8f", 0.1413, 0.3722, 0.2922], ["S", "8f", 0.1899, 0.159, 0.8285], ["S", "8f", 0.1951, 0.0711, 0.5783]]}}, "values": {"volume_Å3_per_atom": 34.46, "density_g_per_cm3": 1.69, "formation_energy_eV_per_atom": -0.656, "band_gap_eV": 2.35, "least_direct_gap_eV": 2.39, "magnetic_order": "none"}, "measured": ["The calculation began from the structure of COD 4119038 (Morris et al., Journal of the American Chemical Society, 2012, doi:10.1021/ja309386e)."], "notes_on_the_results": {"notes": ["Relaxed K₄Ge(P₂S₆)₂: space group C2/c, 42 atoms in the primitive cell, 34.46 Å³ per atom, 1.69 g/cm³", "Neighbours: K1 has 6 S at 3.23 to 3.86 Å [2 more S at 4.54 to 4.64 Å]. K2 has 7 S at 3.35 to 3.97 Å. Ge has 4 S (2 at 2.25 and 2 at 2.27 Å) [GeS₄ tetrahedron, angles 105 to 120°]. P1 and P2 have 3 S at 1.99 to 2.20 Å and 1 P at 2.31 Å. S1 has 1 P at 1.99 Å and 3 K (1 at 3.31, 1 at 3.57 and 1 at 3.97 Å). S2 has 1 P at 2.18 Å, 1 Ge at 2.25 Å (P–S–Ge 98°) and 1 K at 3.68 Å. S3 and S5 have 1 P at 1.99 to 2.00 Å and 2 K at 3.35 to 3.41 Å. S4 has 1 P at 2.20 Å, 1 Ge at 2.27 Å (P–S–Ge 101°) and 2 K at 3.70 and 3.86 Å. S6 has 1 P at 2.00 Å and 3 K (1 at 3.23, 1 at 3.37 and 1 at 3.55 Å). The shortest K–P distance is 3.91 Å.", "DFT ends in this structure from a learned potential's guess, which lay near the starting structure.", "Formation energy: −0.656 eV per atom, from bcc K (space group Im-3m), Ge (space group Fd-3m), black P (space group Cmce; measured enthalpies usually start from red P or else from white P, which lies higher) and orthorhombic S₈ (space group Fddd).", "Magnetism: no moments survive from a start with parallel spins.", "Band gap (revPBE): 2.35 eV, indirect, from a point near k = (0.68, 0.33, −0.34) to Γ. The least direct gap is 2.39 eV, at a point near k = (0, 0.22, 0). Here k is in the reciprocal axes of the conventional cell."]}, "run_times": {"this_calculation": ["The learned potential PET-MAD, first guess at the structure, which DFT may not use (42 atoms): 14 s on 4 vCPUs (AMD EPYC).", "revPBE single point, 2 runs (42 atoms): 11 s (12 k-points, spin-polarised) and 14 s (36 k-points) on 16 vCPUs (AMD EPYC).", "revPBE relaxation, 2 runs (42 atoms): 33 s (9 k-points, 2 steps) and 48 s (12 k-points, 16 steps) on 16 vCPUs.", "revPBE single point with band energies, 2 runs (42 atoms, 9 k-points): 25 s (bands at 29 k-points) and 49 s (bands at 37 k-points) on 16 vCPUs (AMD EPYC).", "Together these used 49 vCPU-minutes."]}}